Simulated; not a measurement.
{"formula": "LiSrIn2Cl5", "space_group": "Cmc2_1", "property": "relaxed structure and formation energy", "method": {"name": "r²SCAN+rVV10", "program": "dft"}, "notes": ["A learned potential took the relaxation's first steps, and DFT finished it. No distortion of lower symmetry was looked for, except any that an order of spins or orbitals brings, so the crystal may be unstable against one.", "The hull is built from a list of measured and predicted phases of these elements, in the same method. Most of those were relaxed by a learned potential and then loosely by DFT, which in a few left the potential's cell as it was.", "A label such as In1 counts that element's sites, in the structure's order.", "The formation energy is relative to bcc Li, fcc Sr (ferromagnetic in r²SCAN+rVV10, unlike the real metal; the moments lower that metal by about 8 meV per Sr atom), fcc In and Cl₂ molecules.", "Our list of phases has no other structure of this formula, so none was compared.", "The gap of a halide in r²SCAN+rVV10 is typically 25 to 35% too narrow, by our tests."], "structure": {"cell": {"a": 4.337, "b": 17.855, "c": 12.71}, "sites": [["Li", "4a", 0, 0.0434, 0], ["Sr", "4a", 0, 0.2975, 0.4065], ["In", "4a", 0, 0.377, 0.1039], ["In", "4a", 0, 0.4032, 0.7522], ["Cl", "4a", 0, 0.0123, 0.6649], ["Cl", "4a", 0, 0.1373, 0.4234], ["Cl", "4a", 0, 0.1776, 0.0523], ["Cl", "4a", 0, 0.2143, 0.7598], ["Cl", "4a", 0, 0.4616, 0.4178]], "relaxed_in": "r²SCAN+rVV10", "before_relaxation": {"source": "a calculated one from the Alexandria database", "space_group": "Cmc2_1", "cell": {"a": 4.317, "b": 18.235, "c": 13.82}, "sites": [["Li", "4a", 0, 0.0494, 0], ["Sr", "4a", 0, 0.2986, 0.3939], ["In", "4a", 0, 0.3736, 0.0942], ["In", "4a", 0, 0.4108, 0.7622], ["Cl", "4a", 0, 0.0084, 0.6519], ["Cl", "4a", 0, 0.1415, 0.4218], ["Cl", "4a", 0, 0.1814, 0.0322], ["Cl", "4a", 0, 0.2118, 0.7555], ["Cl", "4a", 0, 0.4603, 0.4155]]}}, "values": {"formation_energy_eV_per_atom": -1.836, "energy_above_hull_meV_per_atom": 63, "cohesive_energy_eV_per_atom": 3.55, "band_gap_eV": 2.6, "gap_is_direct": false, "least_direct_gap_eV": 2.74, "density_g_per_cm3": 3.38, "volume_Å3_per_atom": 27.34, "magnetic_order": "none", "dimensions_of_bonding": 3, "is_polar": true, "nearest_neighbours_Å": {"Li–Cl": 2.32, "Sr–Cl": 2.87, "In–Cl": 3.03}, "neighbours": {"Li": "4 Cl (1 at 2.32, 2 at 2.41 and 1 at 2.49 Å) [LiCl₄, with angles of 99, 100, 112 and 128°]", "Sr": "6 Cl (3 at 2.87, 2 at 2.89 and 1 at 2.93 Å) [SrCl₆ octahedron, angles 79 to 98°]", "In1 and In2": "8 Cl at 3.03 to 3.73 Å [more Cl from 4.27 Å]", "Cl1": "1 Li at 2.32 Å and 4 In (2 at 3.03 and 2 at 3.12 Å)", "Cl2": "1 Sr at 2.87 Å and 4 In (2 at 3.16 and 2 at 3.17 Å)", "Cl3": "1 Li at 2.49 Å, 2 Sr at 2.89 Å and 3 In (1 at 3.62 and 2 at 3.64 Å)", "Cl4": "2 Sr at 2.87 Å (98° apart) and 3 In (2 at 3.36 and 1 at 3.37 Å)", "Cl5": "2 Li at 2.41 Å (128° apart), 1 Sr at 2.93 Å and 1 In at 3.20 Å"}, "shortest_distances_of_other_pairs_Å": {"Li–Sr": 3.77, "Li–In": 3.91}, "lowest_mixture_of_other_formulas": [{"formula": "In7Cl9", "space_group": "Pa-3", "share_of_atoms": 0.395, "formation_energy_eV_per_atom": -1.137, "structure_is_from": "the Materials Project"}, {"formula": "SrCl2", "space_group": "Pnma", "share_of_atoms": 0.333, "formation_energy_eV_per_atom": -2.932, "structure_is_by_analogy": true}, {"formula": "LiCl", "space_group": "Fm-3m", "share_of_atoms": 0.222, "formation_energy_eV_per_atom": -2.126, "structure_is_from": "the Materials Project"}, {"formula": "In", "share_of_atoms": 0.049}], "energy_above_that_mixture_meV_per_atom": 63}, "notes_on_the_results": {"notes": ["Through its 4 Cl, Li shares edges with 2 Sr and 4 In, and corners with 2 Li (Li–Cl–Li 128°) and 3 In. Through its 6 Cl, Sr shares edges with 2 Li, 2 Sr and 6 In, and corners with 6 In. Through its 8 Cl, In1 shares faces with 3 In, edges with 2 Li, 3 Sr and 3 In, and corners with 1 Li, 3 Sr and 4 In. Through its 8 Cl, In2 shares faces with 3 In, edges with 2 Li, 3 Sr and 3 In, and corners with 2 Li, 3 Sr and 4 In.", "The SrCl₂ in the mixture lies 9 meV per atom below a measured form, which is in space group Fm-3m (COD 1541509).", "No moments survive from a start with parallel spins.", "The band gap is indirect, from Γ to the zone-boundary point k = (0, 1, 0). The least direct gap lies at the zone-boundary point k = (0, 1, 0). Here k is in the reciprocal axes of the conventional cell."], "on_the_method": {"known_error": "On compounds with a large volume per atom in our tests, it missed measured formation enthalpies by 0.06 eV per atom and volumes by 1.7% on average. Its competing phases and elements may have used any of our builds. Put on one zero, their energies agreed within 0.13 meV per atom in nine of ten, but about one magnetic run in fifty ended in another state."}}, "run_times": {"relaxation_and_ground_state": ["The learned potential PET-MAD, first guess at the structure, which DFT may not use (18 atoms): 18 s on 4 vCPUs (AMD EPYC).", "r²SCAN+rVV10 single point (18 atoms, 20 k-points, spin-polarised): 40 s on 4 vCPUs (Intel Xeon).", "r²SCAN+rVV10 relaxation, 2 runs (18 atoms): 18 s (96 k-points, 2 steps) and 35 s (20 k-points, 9 steps) on 16 vCPUs (Intel Xeon).", "r²SCAN+rVV10 single point with band energies (18 atoms, 24 k-points, bands at 48 k-points): 33 s on 16 vCPUs (Intel Xeon).", "r²SCAN+rVV10 single point with band energies (18 atoms, 24 k-points, bands at 8 k-points): 35 s on 4 vCPUs (Intel Xeon).", "Together these used 29 vCPU-minutes."]}}